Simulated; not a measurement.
{"formula": "BaCaSb4", "space_group": "Pm", "property": "relaxed structure and formation energy", "method": {"name": "r²SCAN+rVV10", "program": "dft", "known_error": "On compounds with a large volume per atom in our tests, it missed measured formation enthalpies by 0.06 eV per atom and volumes by 1.7% on average. Its competing phases and elements may have used any of our builds. Put on one zero, their energies agreed within 0.13 meV per atom in nine of ten, but about one magnetic run in fifty ended in another state."}, "notes": ["A learned potential took the relaxation's first steps, and DFT finished it. No distortion of lower symmetry was looked for, except any that an order of spins or orbitals brings, so the crystal may be unstable against one.", "The values with spin–orbit coupling rest on a further run, with no atom moved. All the others leave it out.", "The hull is built from a list of measured and predicted phases of these elements, in the same method. Most of those were relaxed by a learned potential and then loosely by DFT, which in a few left the potential's cell as it was.", "A label such as Sb1 counts that element's sites, in the structure's order.", "The formation energy is relative to bcc Ba, fcc Ca and rhombohedral Sb.", "Our list of phases has no other structure of this formula, so none was compared."], "caution": "Some of these results are doubtful; see the notes after them.", "values": {"formation_energy_eV_per_atom": -0.807, "energy_above_hull_meV_per_atom": 20, "cohesive_energy_eV_per_atom": 3.41, "band_gap_eV": 0.0, "states_at_fermi_level_per_eV_per_atom": 0.05, "unenhanced_sommerfeld_coefficient_mJ_per_K2_per_mol_of_atoms": 0.13, "density_g_per_cm3": 5.72, "volume_Å3_per_atom": 32.17, "magnetic_order": "none", "formation_energy_with_spin_orbit_eV_per_atom": -0.808, "band_gap_with_spin_orbit_eV": 0.0, "states_at_fermi_level_with_spin_orbit_per_eV_per_atom": 0.05, "dimensions_of_bonding": 3, "is_polar": true, "nearest_neighbours_Å": {"Sb–Sb": 2.9, "Ca–Sb": 3.3, "Ba–Sb": 3.5}, "neighbours": {"Ba": "9 Sb at 3.50 to 3.88 Å [1 more Sb at 4.28 Å]", "Ca": "10 Sb (9 at 3.30 to 3.42 and 1 at 3.90 Å)", "Sb1": "2 Sb at 2.90 Å (95° apart), 2 Ca at 3.42 Å and 2 Ba at 3.55 and 3.58 Å", "Sb2": "2 Sb at 2.92 Å (95° apart), 4 Ca (2 at 3.30 and 2 at 3.36 Å) and 1 Ba at 3.88 Å [2 more Sb at 3.69 Å]", "Sb3": "2 Sb at 2.92 Å (95° apart), 2 Ca at 3.38 and 3.90 Å and 4 Ba (2 at 3.50 and 2 at 3.51 Å)", "Sb4": "2 Sb at 2.90 Å (95° apart), 2 Ca at 3.31 and 3.36 Å and 2 Ba at 3.68 Å [4 more Sb at 3.67 to 3.69 Å]"}, "lowest_mixture_of_other_formulas": [{"formula": "BaSb3", "space_group": "C2/m", "share_of_atoms": 0.667, "formation_energy_eV_per_atom": -0.695, "structure_is_from": "the Materials Project"}, {"formula": "CaSb", "space_group": "P-62m", "share_of_atoms": 0.333, "formation_energy_eV_per_atom": -1.09, "structure_is_by_analogy": true}], "energy_above_that_mixture_meV_per_atom": 20}, "structure": {"cell": {"a": 4.88, "b": 4.291, "c": 9.515, "beta": 104.35}, "sites": [["Ba", "1a", 0, 0, 0], ["Ca", "1b", 0.1317, 0.5, 0.4329], ["Sb", "1a", 0.3671, 0, 0.7179], ["Sb", "1a", 0.601, 0, 0.3536], ["Sb", "1b", 0.5706, 0.5, 0.1421], ["Sb", "1b", 0.7432, 0.5, 0.6797]], "relaxed_in": "r²SCAN+rVV10", "before_relaxation": {"source": "a calculated one from the Open Quantum Materials Database", "space_group": "Pm", "cell": {"a": 4.847, "b": 4.385, "c": 9.429, "beta": 102.45}, "sites": [["Ba", "1a", 0, 0, 0], ["Ca", "1b", 0.1834, 0.5, 0.4238], ["Sb", "1a", 0.3853, 0, 0.7109], ["Sb", "1a", 0.6562, 0, 0.3595], ["Sb", "1b", 0.5602, 0.5, 0.1426], ["Sb", "1b", 0.7806, 0.5, 0.6761]]}}, "notes_on_the_results": {"notes": ["The states at the Fermi level are averaged over about 0.1 eV. Its bands overlap so little that this average may be what gives it most of them, so they and the Sommerfeld coefficient are only rough.", "No moments survive from a start with parallel spins.", "It has no gap, as the valence and conduction bands overlap, by at least 0.11 eV.", "With spin–orbit coupling it has no gap, as the valence and conduction bands overlap by at least 0.04 eV. Without it there is none, as they overlap by at least 0.11 eV. The two overlaps come from different k-points, so a change in them needn't all be the coupling's.", "Its bands, in r²SCAN+rVV10, touch or overlap only slightly, and that functional can close a real gap."]}, "run_times": {"relaxation_and_ground_state": ["The learned potential PET-MAD, first guess at the structure, which DFT may not use (6 atoms): 11 s on 4 vCPUs (AMD EPYC).", "r²SCAN+rVV10 single point, 4 runs (6 atoms): from 6 s (60 k-points, light settings) to 16 s (48 k-points, spin-polarised) on 4 vCPUs (Intel Xeon 6975P-C), summing to 45 s.", "r²SCAN+rVV10 relaxation (6 atoms, 196 k-points, 8 steps): 35 s on 4 vCPUs (Intel Xeon 6975P-C).", "r²SCAN+rVV10 single point with band energies, 3 runs (6 atoms, 147 k-points): from 17 s (bands at 66 k-points) to 20 s (bands at 45 k-points) on 4 vCPUs (Intel Xeon 6975P-C), summing to 55 s.", "r²SCAN+rVV10 single point with band energies (6 atoms, 147 k-points, bands at 1,087 k-points): 4 s on one H100 GPU.", "r²SCAN+rVV10 single point with density of states (6 atoms, 96 k-points, 768-point k-mesh for the density of states): 31 s on 4 vCPUs (Intel Xeon 6975P-C).", "r²SCAN+rVV10+SOC single point with density of states (6 atoms, 96 k-points, 768-point k-mesh for the density of states): 47 s on 16 vCPUs (AMD EPYC 9R45).", "r²SCAN+rVV10+SOC single point with band energies (6 atoms, 96 k-points, bands at 16 k-points): 28 s on 4 vCPUs (Intel Xeon 6975P-C).", "Together these used 26 vCPU-minutes and 4 s of an H100."]}}